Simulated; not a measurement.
{"formula": "Ra3(AsO4)2", "space_group": "R-3m", "property": "relaxed structure and formation energy", "method": {"name": "r²SCAN", "program": "dft", "known_error": "On oxides and halides in our tests, it missed measured formation enthalpies by 0.07 eV per atom and volumes by 1% on average."}, "notes": ["A learned potential took the relaxation's first steps, and DFT finished it. No distortion of lower symmetry was looked for, except any that an order of spins or orbitals brings, so the crystal may be unstable against one.", "The values with spin–orbit coupling rest on a further run, with no atom moved. All the others leave it out.", "The hull is built from a list of measured and predicted phases of these elements, in the same method. Most of those were relaxed by a learned potential and then loosely by DFT, which in a few left the potential's cell as it was.", "A label such as Ra1 counts that element's sites, in the structure's order.", "The formation energy is relative to bcc Ra, black As (not its usual form) and O₂ molecules.", "Our list of phases has no other structure of this formula, so none was compared.", "Nearly all the compounds of Ra from which the hull is built are copies of like elements' compounds, so a missing competing phase is likelier than usual.", "Radium has no stable isotope, so this crystal is radioactive.", "The gap in r²SCAN is typically 20 to 30% too narrow, by our tests."], "structure": {"cell": {"a": 5.901, "c": 21.883}, "sites": [["Ra", "3a", 0, 0, 0], ["Ra", "6c", 0, 0, 0.2073], ["As", "6c", 0, 0, 0.4074], ["O", "6c", 0, 0, 0.3303], ["O", "18h", 0.1565, 0.8435, 0.5662]], "relaxed_in": "r²SCAN", "before_relaxation": {"source": "a guess, made by putting other elements into another crystal's structure, with its cell estimated from like compounds, by learned potentials and a fit to DFT's volumes", "space_group": "R-3m", "cell": {"a": 5.948, "c": 21.989}, "sites": [["Ra", "3a", 0, 0, 0], ["Ra", "6c", 0, 0, 0.2083], ["As", "6c", 0, 0, 0.4088], ["O", "6c", 0, 0, 0.3317], ["O", "18h", 0.1566, 0.8434, 0.5652]]}}, "values": {"formation_energy_eV_per_atom": -2.455, "energy_above_hull_meV_per_atom": 0, "cohesive_energy_eV_per_atom": 4.98, "band_gap_eV": 4.73, "gap_is_direct": false, "least_direct_gap_eV": 4.98, "density_g_per_cm3": 7.22, "volume_Å3_per_atom": 16.92, "magnetic_order": "none", "formation_energy_with_spin_orbit_eV_per_atom": -2.452, "band_gap_with_spin_orbit_eV": 4.7, "least_direct_gap_with_spin_orbit_eV": 4.93, "dimensions_of_bonding": 3, "is_polar": false, "nearest_neighbours_Å": {"As–O": 1.69, "Ra–O": 2.69}, "neighbours": {"Ra1": "12 O (6 at 2.85 and 6 at 3.41 Å)", "Ra2": "10 O (1 at 2.69, 3 at 2.95 and 6 at 3.01 Å)", "As": "4 O (1 at 1.69 and 3 at 1.70 Å) [AsO₄ tetrahedron]", "O1": "1 As at 1.69 Å and 4 Ra (1 at 2.69 and 3 at 3.41 Å)", "O2": "1 As at 1.70 Å and 4 Ra (1 at 2.85, 1 at 2.95 and 2 at 3.01 Å)"}, "shortest_distances_of_other_pairs_Å": {"Ra–As": 3.59, "Ra–Ra": 3.84}, "lowest_mixture_of_other_formulas": [{"formula": "Ra2As2O7", "space_group": "P-1", "share_of_atoms": 0.846, "formation_energy_eV_per_atom": -2.226, "structure_is_by_analogy": true}, {"formula": "RaO", "space_group": "Fm-3m", "share_of_atoms": 0.154, "formation_energy_eV_per_atom": -2.527, "structure_is_by_analogy": true}], "energy_above_that_mixture_meV_per_atom": -182}, "notes_on_the_results": {"notes": ["Through its 12 O, Ra1 shares faces with 8 Ra, and edges with 6 Ra and 6 As. Through its 10 O, Ra2 shares faces with 7 Ra, edges with 3 As, and corners with 6 Ra and 4 As. Through its 4 O, As shares edges with 6 Ra, and corners with 4 Ra.", "The relaxed crystal is itself among the listed phases, one built by analogy with a form of Ba₃As₂O₈.", "No moments survive from a start with parallel spins.", "The band gap is indirect, from the zone-boundary point k = (0, 0, 1.5) to Γ. The least direct gap lies at Γ. Here k is in the reciprocal axes of the conventional cell."]}, "run_times": {"relaxation_and_ground_state": ["The learned potential PET-MAD, first guess at the structure, which DFT may not use (13 atoms): 11 s on 4 vCPUs (AMD EPYC).", "r²SCAN single point, 3 runs (13 atoms): from 9 s (36 k-points) to 21 s (196 k-points) on 4 vCPUs, summing to 45 s.", "r²SCAN relaxation (13 atoms, 50 k-points, 7 steps): 27 s on 4 vCPUs (AMD EPYC).", "r²SCAN single point with band energies, 3 runs (13 atoms, 50 k-points): from 7 s (bands at 13 k-points) to 24 s (bands at 48 k-points) on 4 vCPUs, summing to 48 s.", "r²SCAN+SOC single point with band energies (13 atoms, 36 k-points, bands at 10 k-points): 35 s on 16 vCPUs (Intel Xeon).", "Together these used 18 vCPU-minutes."]}}